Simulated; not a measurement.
{"formula": "Ca2Ta2O7", "space_group": "Fd-3m", "property": "vacancy", "of": {"defect": "O vacancy", "site": ["O", "8a", 0.125, 0.125, 0.125], "charge": 0}, "method": {"name": "r²SCAN supercell, relaxed in a fixed cell", "program": "dft", "known_error": "In 25 pure metals the vacancy's energy was 0.3 eV from the measured one on average and up to 1.1 eV off, and O's in twelve oxides 0.8 eV and up to 1.9; no alloy or metallic compound was checked, and of magnetic compounds only two oxides, whose O vacancies were 0.3 and 0.9 eV too high."}, "notes": ["It is in a supercell of 88 atoms that repeats every 10.4 Å.", "In the compound the chemical potential of O is at most its element's, and wherever it is lower, the vacancy costs less by as much.", "This functional tends to spread electrons that may really be localised, with a distortion and a deep level, and no starting structure was made to localise one.", "Only the neutral defect was calculated, though in a crystal with a gap a charged one may cost less.", "An element's sites are numbered in the order in which the structure lists them.", "The values leave out spin–orbit coupling.", "The remaining notes are on the crystal's structure and ground state.", "A real form can lie above another if it is made at high pressure or temperature. DFT can also misrank two forms, as r²SCAN puts rutile above anatase, and hcp Co above bcc.", "The gap in r²SCAN is typically 20 to 30% too narrow, by our tests."], "values": {"formation_energy_with_its_atom_put_in_its_element_eV": 6.2, "the_same_with_no_atom_moved_eV": 6.84, "element_as": "O₂ molecules", "change_of_net_moment_muB": null}, "structure": {"origin_choice": 2, "cell": {"a": 10.432}, "sites": [["Ca", "16c", 0, 0, 0], ["Ta", "16d", 0.5, 0.5, 0.5], ["O", "8a", 0.125, 0.125, 0.125], ["O", "48f", 0.4326, 0.125, 0.125]], "relaxed_in": "r²SCAN", "starting_structure": "a measured one from the Crystallography Open Database"}, "ground_state": {"method": "r²SCAN", "program": "dft", "energy_above_hull_meV_per_atom": 15, "magnetic_order": "none"}, "notes_on_the_results": {"notes": ["Of the sites that DFT relaxed, the cheapest is O1.", "Relaxing moves the nearest atoms: 4 Ca by 0.15 Å outwards on average.", "It has a moment of 1.07 μB. This cell's electrons don't divide between the spins in whole numbers, as a lone defect's would, so its moment is unsure. The crystal's gap in r²SCAN is 2.77 eV, and the vacancy leaves 1.0 electrons in it, about 1.9 eV above the valence band, and 1.0 electrons in the conduction band or near it. Electrons or holes crowd the band of so small a cell, and an estimate of that, 0.14 eV, has been taken off the energy. Even so, the vacancy's energy can lie 0.5 eV from a lone one's.", "A learned potential (PET-OMat) gave DFT its first guess, and found no other low minimum by pushing the atoms around this vacancy. A further site was relaxed only with that potential, which puts O2 higher, though it can misrank them.", "The remaining notes are on the crystal's structure and ground state.", "The crystal lies 15 meV per atom above another structure of this formula, one built by analogy with a form of Ca₂Nb₂O₇, in space group P2_1."]}, "run_times": {"this_property": ["The learned potential PET-OMat, relaxations of a supercell with a vacancy (87 atoms, 2 defect positions): 58 s on 16 vCPUs (AMD EPYC).", "r²SCAN relaxation in a fixed cell, 3 runs (4 k-points): from 14 s (88 atoms, 4 steps) to 21 s (87 atoms, spin-polarised, 4 steps) on 16 vCPUs (AMD EPYC), summing to 56 s.", "r²SCAN single point, 5 runs: from 5 s (22 atoms, 16 k-points) to 55 s (87 atoms, 4 k-points, spin-polarised) on 4 vCPUs (AMD EPYC), summing to 2.5 min.", "r²SCAN single point (87 atoms, 3×3×3 k-mesh, spin-polarised): 51 s on 16 vCPUs (AMD EPYC).", "Together these used 54 vCPU-minutes.", "Its runs, timed or not, include those on the perfect crystal, but not any shared ones behind its element's energy."]}}